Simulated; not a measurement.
{"formula": "LiEuGe2", "space_group": "Pnma", "property": "Mössbauer parameters", "of": {"nucleus": "151Eu"}, "method": {"name": "r²SCAN", "program": "dft", "known_error": "In our tests its isomer shifts missed 26 measured ones by 1.3 mm/s on average, of a range of 14."}, "notes": ["The parameters are for atoms at rest. Velocities are for the γ ray of 21.54 keV. The coupling is eQVzz, for the ground level's tabulated quadrupole moment Q of +903 mb (Stone, IAEA, INDC(NDS)-0833, 2021).", "The isomer shift is against EuF₃, from the density at the nucleus by a straight line that is fitted to the measured shifts of 26 sites. It spreads the shifts of Eu(II) about half as widely again as they are measured. For Eu(III) it has held only in oxides and a fluoride. Beside Cl and Br, r²SCAN left that ion partly divalent, and its shift 4 mm/s too low. We haven't compared this nucleus's calculated couplings with measured ones.", "Spin–orbit coupling is left out, which can move the gradients at and beside Eu. In our tests it moved some heavy elements' by next to nothing, and Bi's in Bi₂Se₃ by over half.", "The gradients are those of the magnetic state, whose order, uneven filling of the orbitals or slight distortion can give a site a gradient or an asymmetry that the structure's symmetry forbids.", "In a metal, Eu that is really trivalent or of intermediate valence can come out too nearly divalent, with a shift that is several mm/s too low.", "Where the asymmetry is near 1, the signs and Vzz's axis say little.", "The remaining notes are on the crystal's structure and ground state.", "r²SCAN puts Eu's filled 4f levels too high, which narrows the gap of a compound of divalent Eu or closes it, and its volume can be 5% too small.", "A non-collinear magnetic order, of which none was calculated, may be lower.", "r²SCAN can choose the wrong magnetic order in a metal."], "values": {"sites": {"Eu": {"isomer_shift_mm_per_s": -8.9, "quadrupole_coupling_mm_per_s": 10.5, "Vzz_1e21_V_per_m2": 8.35, "asymmetry": 0.89, "Vzz_axis": "at 39° to its shortest bond (to Ge)"}}}, "structure": {"cell": {"a": 8.027, "b": 3.959, "c": 10.832}, "sites": [["Li", "4c", 0.0059, 0.25, 0.1103], ["Eu", "4c", 0.3659, 0.25, 0.8657], ["Ge", "4c", 0.2736, 0.25, 0.5661], ["Ge", "4c", 0.3376, 0.25, 0.1794]], "relaxed_in": "r²SCAN", "starting_structure": "a measured one from the Crystallography Open Database"}, "ground_state": {"method": "r²SCAN", "program": "dft", "energy_above_hull_meV_per_atom": 0, "magnetic_order": "antiferromagnetic"}, "notes_on_the_results": {"notes": ["No hyperfine field is given, since in our tests at Eu and Gd its contact part was 3 to 8 times the whole measured field."]}, "run_times": {"this_property": ["r²SCAN single point with electric field gradients, 2 runs (32 atoms, spin-polarised): 2.0 min (150 k-points) and 2.3 min (90 k-points) on 16 vCPUs (AMD EPYC)."]}}